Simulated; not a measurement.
{"formula": "C14H14AgN5O3", "space_group": "P2/c", "property": "spin–orbit splittings at the band edges", "method": {"name": "r²SCAN with spin–orbit coupling", "program": "dft", "known_error": "In our tests on 11 semiconductors with no atom heavier than tellurium, r²SCAN's split-off energies were typically 5% under the measured ones (in Carrier and Wei, arXiv:cond-mat/0403409), while its gaps are usually too narrow, and its spin splittings have had only one test against measurement (Sakano et al., arXiv:1205.3005)."}, "notes": ["The bands, and so the gap, were made self-consistent with spin–orbit coupling, with no atom moved.", "The crystal has an inversion, which with time reversal keeps every level twofold, so no band's spins are split.", "Coordinates of k are in the reciprocal axes of the conventional cell.", "The remaining notes are on the crystal's structure and ground state.", "r²SCAN+rVV10 puts Cu's and Ag's filled d levels too high, so such a compound's gap is typically 0.6 to 1.1 eV too narrow, and can close."], "values": {"r²SCAN_gap_without_the_coupling_eV": 1.82, "r²SCAN_gap_with_the_coupling_eV": 1.8, "valence_top_at": "zone-boundary point k = (0.5, 0.5, 0)", "conduction_bottom_at": "zone-boundary point k = (0, 0.5, 0)", "valence_spin_splitting_meV": 0, "valence_spin_splitting_coefficient_α_eV_Å": 0, "conduction_spin_splitting_meV": 0, "conduction_spin_splitting_coefficient_α_eV_Å": 0}, "structure": {"cell": {"a": 6.353, "b": 7.897, "c": 14.896, "beta": 103.48}, "sites": [["Ag", "2e", 0, 0.1823, 0.25], ["C", "4g", 0.078, 0.2303, 0.5859], ["C", "4g", 0.0982, 0.3022, 0.9762], ["C", "4g", 0.1041, 0.2878, 0.0703], ["C", "4g", 0.2207, 0.1444, 0.458], ["C", "4g", 0.2394, 0.1516, 0.5523], ["C", "4g", 0.2692, 0.4055, 0.8466], ["C", "4g", 0.2732, 0.393, 0.9469], ["O", "2f", 0.5, 0.231, 0.25], ["O", "4g", 0.3482, 0.008, 0.7716], ["N", "2f", 0.5, 0.0734, 0.25], ["N", "4g", 0.05, 0.2108, 0.3975], ["N", "4g", 0.4194, 0.4574, 0.0137], ["H", "4g", 0.0918, 0.2351, 0.6597], ["H", "4g", 0.1157, 0.4612, 0.8098], ["H", "4g", 0.2395, 0.3393, 0.1209], ["H", "4g", 0.2814, 0.2794, 0.8177], ["H", "4g", 0.3422, 0.0856, 0.4279], ["H", "4g", 0.3799, 0.0989, 0.5996], ["H", "4g", 0.4006, 0.4847, 0.8356]], "relaxed_in": "r²SCAN+rVV10", "starting_structure": "a measured one from the Crystallography Open Database"}, "ground_state": {"method": "r²SCAN+rVV10", "program": "dft", "energy_above_hull_meV_per_atom": 362, "magnetic_order": "none"}, "notes_on_the_results": {"notes": ["Without the coupling, neither edge is a threefold level that lies clear of the other bands, so no split-off energy is given.", "The remaining notes are on the crystal's structure and ground state.", "Its volume ends 6% smaller and its cell's b ends 6% shorter than in the measured structure from which it began. The calculation leaves out thermal and zero-point expansion."]}, "run_times": {"this_property": ["r²SCAN single point, 2 runs (74 atoms): 12 s (16 k-points) and 20 s (60 k-points) on 16 vCPUs (AMD EPYC).", "r²SCAN single point with band energies, 2 runs (74 atoms, 16 k-points): 26 s (bands at 43 k-points) and 40 s (bands at 61 k-points) on 16 vCPUs (AMD EPYC).", "r²SCAN+SOC single point with band energies (74 atoms, 16 k-points, with a search for the band edges over many further k-points): 34 s on 16 vCPUs (AMD EPYC).", "Together these used 35 vCPU-minutes."]}}